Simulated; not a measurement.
{"material": "amorphous Zr₉₄Nb₆ oxide", "family": "optical oxide films and glasses", "design": {"base": "Zr", "second": "Nb", "second_percent": 6, "third": null, "third_percent": 0, "fourth": null, "fourth_percent": 0}, "nominal_atomic_percent": {"Nb": 1.98, "O": 67.0, "Zr": 31.02}, "method": "One cell of this glass, which learned potentials quenched from the melt and DFT then relaxed. One cell's values scatter about the glass's. Springs kept the hot anions from pairing. So fast a quench leaves more disorder than a real glass has, and the composition may really crystallise or unmix. VASP then calculated the cells in r²SCAN+rVV10 at one k-point, without spin. A cell counts as relaxed if no force is over 0.15 eV/Å. A learned potential proposes how the ions follow a strain or a field, and directions in which it slides are pinned. That can leave one cell's modulus a fifth too high. The moduli are Voigt's averages, an upper bound. Neighbours are counted within 1.32 times the cation's usual distance to its three nearest anions, and their means are over the cations. The mean bond length averages each kind of bond's median. The formation energy is from the elements' crystals and molecules, whose runs had their own cutoff and k-meshes, with no correction. The electrons' responses are plain r²SCAN's. The spectrum is of independent electrons on a finer mesh, with the empty bands raised by HSE06's shift. Tauc's line is fitted where α is 30,000 to 200,000 per cm, and no gap is given where it ends well below the cells' lowest transitions. The index is at 633 nm, from ε∞ in a finite field, with that spectrum's dispersion.", "check_against_measurements": {"summary": "Against measurements on dense films and bulk glasses of oxides and oxynitrides, this method's mean error, and its root-mean-square error in a change, were: density 1% low and 5% (45 cases); Young's modulus 18% low and 21% (29 cases); index 1% high and 3% (34 cases); dielectric constant κ 3% low and 37% (76 cases); Tauc gap 13% low and 23% (31 cases, and 1 with no value). Over amorphous materials of all sorts, they were 1% high and 2% for 50 bond lengths, and 1% high and 13% for 53 coordination numbers. No formation energy or thermal conductivity was compared.", "properties": {"density": {"bar": "met", "least_change_taken_as_resolved": "12%"}, "Young's modulus": {"bar": "missed, with an error in a change of 21% (23% among films), against a bar of 11% and 64% for predicting no change", "least_change_taken_as_resolved": "26%"}, "refractive index": {"bar": "missed, with an error in a change of 4.1% among films, against a bar of 3.5% and 19% for predicting no change", "least_change_taken_as_resolved": "7%"}, "dielectric constant κ": {"bar": "missed, with an error in a change of 37% (45% among films), against a bar of 15% and 90% for predicting no change", "least_change_taken_as_resolved": "57%"}, "Tauc gap": {"bar": "missed, with an error in a change of 23%, against a bar of 9% and 39% for predicting no change", "least_change_taken_as_resolved": "26%"}, "mean bond length": {"bar": "missed, with an error in a change of 2.7% among films, against a bar of 2% and 22% for predicting no change", "least_change_taken_as_resolved": "4%"}, "mean coordination number": {"bar": "missed, with an error in a change of 13% (15% among films), against a bar of 10% and 69% for predicting no change", "least_change_taken_as_resolved": "17%"}}}, "known_limit": "In the comparison with measurements, five of nine films with much La or Zr had a calculated κ of 1.6 to 1.8 times the measured one, though two of LaLuO₃ had a third too little. So a rise in κ that comes from adding either may not be real.", "atoms_in_the_cell": {"Nb": 2, "O": 67, "Zr": 31}, "density_g_per_cm3": 5.313, "youngs_modulus_gpa": 130.751, "mean_coordination": 6.364, "mean_bond_length_angstrom": 2.108, "formation_energy_ev_per_atom": -3.587, "bulk_modulus_gpa": 125.285, "shear_modulus_gpa": 49.3, "failures": [], "structure_from_the_learned_potential": {"cubic_cell_side_angstrom": 10.862, "positions_angstrom": {"Nb": [[10.629, 10.07, 1.193], [1.93, 3.499, 5.296]], "O": [[3.466, 9.023, 3.276], [2.618, 5.652, 8.914], [10.861, 5.893, 9.674], [8.031, 7.371, 6.96], [6.759, 5.324, 5.134], [10.544, 7.536, 4.341], [9.407, 5.457, 0.972], [5.757, 8.677, 4.477], [8.268, 5.383, 9.362], [9.485, 0.244, 2.314], [3.838, 10.398, 5.575], [5.18, 8.055, 6.909], [1.152, 9.206, 2.174], [9.225, 4.864, 6.473], [5.595, 4.506, 10.252], [10.829, 0.217, 4.529], [6.496, 10.476, 0.739], [9.734, 5.009, 3.949], [1.517, 1.823, 7.415], [6.431, 2.873, 4.505], [10.626, 3.139, 8.711], [3.302, 3.695, 6.614], [2.418, 1.581, 5.041], [2.726, 7.618, 7.247], [8.587, 9.554, 5.045], [8.814, 2.442, 3.453], [6.307, 4.762, 2.405], [7.27, 10.29, 7.43], [1.72, 5.332, 4.619], [3.64, 2.603, 8.774], [8.783, 1.229, 8.626], [1.594, 3.611, 10.511], [6.049, 8.243, 2.057], [9.798, 8.26, 1.152], [0.879, 10.797, 10.698], [10.802, 2.784, 1.317], [5.493, 5.337, 7.484], [1.512, 6.332, 2.094], [3.345, 1.242, 0.167], [8.565, 1.595, 5.93], [7.264, 6.752, 0.446], [7.958, 7.032, 3.331], [7.182, 3.494, 6.965], [0.083, 7.496, 6.889], [6.268, 1.591, 9.434], [7.792, 8.535, 9.583], [5.226, 1.831, 6.621], [1.723, 9.147, 5.164], [6.569, 0.481, 3.418], [3.361, 10.534, 8.404], [10.36, 8.45, 9.277], [4.054, 9.464, 0.786], [0.026, 2.839, 5.303], [9.129, 10.627, 10.669], [1.269, 0.821, 2.331], [4.015, 3.736, 4.202], [8.448, 3.092, 0.044], [2.069, 8.248, 10.324], [4.126, 6.529, 1.896], [4.163, 6.454, 4.456], [3.995, 0.861, 2.901], [6.204, 2.337, 1.123], [1.038, 4.601, 6.836], [3.772, 3.526, 1.547], [1.641, 3.333, 3.171], [10.414, 10.489, 7.271], [4.87, 7.738, 9.753]], "Zr": [[2.655, 7.902, 1.484], [2.806, 10.278, 10.235], [7.588, 5.505, 7.518], [10.316, 3.974, 10.578], [2.268, 10.697, 3.899], [9.161, 7.061, 10.316], [10.78, 2.106, 3.281], [7.642, 1.188, 0.036], [7.162, 4.716, 0.566], [5.977, 6.597, 3.313], [8.393, 0.464, 4.12], [6.928, 8.746, 6.15], [1.153, 7.243, 8.687], [9.048, 9.946, 8.754], [8.269, 3.828, 4.912], [3.403, 1.021, 6.929], [2.061, 2.399, 1.225], [7.042, 1.505, 7.483], [4.758, 2.733, 10.39], [5.248, 2.498, 2.928], [9.701, 6.678, 2.703], [6.226, 8.495, 0.063], [10.648, 9.21, 5.568], [4.255, 6.707, 8.261], [5.275, 3.924, 5.914], [3.719, 8.314, 5.441], [10.796, 5.878, 5.628], [10.371, 1.75, 7.2], [5.252, 9.98, 2.638], [1.931, 3.711, 8.484], [3.001, 5.209, 2.943]]}}, "structure_relaxed_by_dft": {"cubic_cell_side_angstrom": 10.849, "positions_angstrom": {"Nb": [[10.627, 10.084, 1.192], [1.926, 3.451, 5.33]], "O": [[3.461, 8.968, 3.276], [2.631, 5.649, 8.933], [10.846, 5.888, 9.655], [8.036, 7.382, 7.001], [6.779, 5.356, 5.132], [10.553, 7.536, 4.338], [9.388, 5.457, 0.963], [5.762, 8.644, 4.464], [8.284, 5.352, 9.359], [9.443, 0.242, 2.306], [3.867, 10.37, 5.541], [5.169, 8.027, 6.889], [1.156, 9.2, 2.197], [9.218, 4.85, 6.471], [5.584, 4.502, 10.222], [10.775, 0.238, 4.525], [6.508, 10.469, 0.784], [9.748, 4.992, 3.935], [1.528, 1.953, 7.24], [6.424, 2.9, 4.499], [10.636, 3.089, 8.716], [3.304, 3.754, 6.622], [2.42, 1.556, 4.979], [2.712, 7.574, 7.215], [8.573, 9.534, 5.055], [8.784, 2.442, 3.442], [6.297, 4.745, 2.409], [7.259, 10.291, 7.408], [1.718, 5.284, 4.637], [3.608, 2.579, 8.757], [8.739, 1.224, 8.643], [1.594, 3.64, 10.523], [6.041, 8.21, 2.058], [9.814, 8.253, 1.142], [0.903, 10.769, 10.675], [10.768, 2.772, 1.311], [5.502, 5.339, 7.474], [1.482, 6.323, 2.135], [3.329, 1.224, 0.16], [8.547, 1.606, 5.927], [7.238, 6.736, 0.418], [7.995, 7.011, 3.283], [7.161, 3.496, 6.952], [0.064, 7.507, 6.879], [6.227, 1.575, 9.428], [7.788, 8.56, 9.598], [5.202, 1.841, 6.603], [1.725, 9.167, 5.175], [6.545, 0.503, 3.451], [3.281, 10.526, 8.36], [10.358, 8.45, 9.264], [4.076, 9.432, 0.804], [10.849, 2.871, 5.291], [9.158, 10.626, 10.663], [1.22, 0.808, 2.296], [3.989, 3.682, 4.209], [8.436, 3.087, 0.039], [2.074, 8.218, 10.323], [4.096, 6.496, 1.894], [4.178, 6.396, 4.473], [3.983, 0.831, 2.874], [6.206, 2.348, 1.113], [1.021, 4.641, 6.871], [3.779, 3.497, 1.544], [1.639, 3.316, 3.162], [10.418, 10.512, 7.271], [4.854, 7.797, 9.705]], "Zr": [[2.649, 7.877, 1.498], [2.83, 10.241, 10.222], [7.592, 5.496, 7.518], [10.299, 3.973, 10.556], [2.263, 10.662, 3.851], [9.146, 7.065, 10.311], [10.753, 2.125, 3.271], [7.641, 1.186, 0.034], [7.15, 4.701, 0.56], [6.013, 6.578, 3.324], [8.396, 0.46, 4.116], [6.914, 8.732, 6.154], [1.148, 7.237, 8.672], [9.041, 9.938, 8.742], [8.262, 3.828, 4.899], [3.392, 1.008, 6.882], [2.045, 2.396, 1.22], [7.009, 1.513, 7.487], [4.733, 2.726, 10.379], [5.246, 2.473, 2.927], [9.763, 6.655, 2.686], [6.203, 8.499, 0.079], [10.632, 9.195, 5.568], [4.253, 6.694, 8.258], [5.261, 3.957, 5.899], [3.704, 8.282, 5.425], [10.793, 5.862, 5.63], [10.337, 1.761, 7.169], [5.264, 9.949, 2.675], [1.935, 3.74, 8.488], [3.0, 5.173, 2.959]]}}, "run_times": ["melt and quench on the learned potential PET-MAD-S 1.6 (with VASP's single points, to correct its pressure), 6 runs (100 atoms): 5,667 to 8,609 s each on 4 vCPUs (AMD EPYC).", "r²SCAN+rVV10 relaxation in VASP, 6 runs (100 atoms): 278 to 1,857 s each on 16 vCPUs (AMD EPYC, Intel Xeon).", "r²SCAN response to a field in VASP, 4 runs (100 atoms): 2,115 to 2,640 s each on 16 vCPUs (AMD EPYC, Intel Xeon).", "r²SCAN+rVV10 force constants in VASP, 4 runs (100 atoms): 465 to 1,065 s each on 16 vCPUs (AMD EPYC, Intel Xeon).", "r²SCAN+rVV10 elastic constants in VASP, 6 runs (100 atoms): 738 to 1,284 s each on 16 vCPUs (AMD EPYC, Intel Xeon).", "HSE06 levels in VASP, 4 runs (100 atoms): 183 to 360 s each on 16 vCPUs (AMD EPYC, Intel Xeon).", "r²SCAN optical spectrum in VASP, 4 runs (100 atoms): 673 to 1,058 s each on 16 vCPUs (AMD EPYC, Intel Xeon)."]}